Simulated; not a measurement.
{"formula": "V4GaSnN2", "space_group": "P-6m2", "property": "orbital make-up of the electronic states", "method": {"name": "r²SCAN, with Löwdin's projections of the states", "program": "our DFT code", "known_error": "In our tests on 61 crystals, our DFT code and VASP agreed within 0.05 eV on a centre and 1 point on a share nine times in ten, but another choice of orbitals often changes a share by 10 to 60% of itself, and typically moves a centre by 0.1 eV, or by 0.3 for an early metal's d and 0.7 for a metal's p."}, "notes": ["Our DFT code projects the states on free atoms' orbitals, made orthogonal by Löwdin's method, and our own script averages over energy, so counts and shares are approximate.", "A shell's centre is the mean energy of the middle 80% of its filled states, over all its element's atoms, and its marks are the means around their 10% and 90% points. Its count includes its share of the bonds, so a formally empty shell has one too.", "What a shell has below the lowest energy that is counted, as in the 2s bands of N, O and F, is left out, so its count can be short.", "Energies are from the Fermi level, and states are counted down to −12 eV, or −17 for Ga 4s and Sn 5s. A shell may have gaps between its marks, so its centre is a mean and needn't be a level. Weight in a distant band can pull a mark far out, and the centre too.", "Densities of states are of both spins, and are converged to about 5%, except beside narrow peaks and in dips. Those at the Fermi level are averaged over about 0.1 eV, so beside a steep edge they take in its tail.", "The rest of the states lies in shells that aren't named, such as most elements' outer s, or in no orbital, as between the atoms. Most metals' empty p shells aren't projected on, so their neighbours' counts and shares take in part of that weight.", "These states are calculated without spin–orbit coupling, which would split Sn 5p.", "The remaining notes are on the crystal's structure and ground state.", "r²SCAN can give a metal moments that are too large, or that the real one lacks, and can choose the wrong order."], "structure": {"cell": {"a": 3.06, "c": 12.647}, "sites": [["V", "2g", 0, 0, 0.3206], ["V", "2h", "1/3", "2/3", 0.1631], ["Ga", "1a", 0, 0, 0], ["Sn", "1d", "1/3", "2/3", 0.5], ["N", "2i", "2/3", "1/3", 0.2433]], "relaxed_in": "r²SCAN", "starting_structure": "a calculated one from the Open Quantum Materials Database"}, "values": {"filled_shells": {"V 3d": {"electrons_per_atom": 3.8, "centre_eV": -2.45, "lower_mark_eV": -6.3, "upper_mark_eV": -0.4}, "Ga 4s": {"electrons_per_atom": 1.2, "centre_eV": -6.47, "lower_mark_eV": -9.3, "upper_mark_eV": -3.4}, "Ga 4p": {"electrons_per_atom": 2.3, "centre_eV": -3.09, "lower_mark_eV": -7.5, "upper_mark_eV": -1.1}, "Sn 5s": {"electrons_per_atom": 1.4, "centre_eV": -8.1, "lower_mark_eV": -11.5, "upper_mark_eV": -3.4}, "Sn 5p": {"electrons_per_atom": 2.8, "centre_eV": -4.17, "lower_mark_eV": -9.0, "upper_mark_eV": -1.5}, "N 2p": {"electrons_per_atom": 4.1, "centre_eV": -6.13, "lower_mark_eV": -7.3, "upper_mark_eV": -4.6}}, "states_at_the_fermi_level_per_eV_per_atom": 0.51, "mean_states_per_eV_per_atom_in_ranges_from_the_fermi_level": {"−1.5 to 0 eV": 0.55, "−0.3 to 0 eV": 0.5, "0 to 0.3 eV": 0.39, "0 to 1.5 eV": 0.7}, "shares_at_the_fermi_level_percent": {"V 3d": 85, "N 2p": 5, "Sn 5p": 4, "Ga 4p": 3, "the rest": 2}, "states_at_the_fermi_level_per_eV_per_atom_of_its_element": {"V 3d": 0.86, "Ga 4s": 0.012, "Ga 4p": 0.14, "Sn 5s": 0.018, "Sn 5p": 0.15, "N 2p": 0.11}}, "ground_state": {"method": "r²SCAN", "program": "our DFT code", "energy_above_hull_meV_per_atom": 89, "magnetic_order": "antiferromagnetic"}, "notes_on_the_results": {"notes": ["Within 1.5 eV of the Fermi level the density of states, per eV and atom and averaged over about 0.1 eV, is highest (1.35) at +0.55 eV. It stays above half of that from +0.38 to +1.03 eV. Within 1.5 eV of the Fermi level it is lowest (0.30) at −1.45 eV."]}, "run_times": {"this_property": ["Our DFT code, r²SCAN single point with density of states (16 atoms, 507 k-points, 1,875-point k-mesh for the density of states, spin-polarised): 60 s on 16 vCPUs (AMD EPYC)."]}}